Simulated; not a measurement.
{"formula": "Cs2KSnSb2", "space_group": "Ibam", "property": "band gap", "method": {"name": "HSE06, without phonons or spin–orbit coupling, but for the values that name the coupling", "program": "dft", "known_error": "In our tests HSE06 closed several narrow gaps, of up to 0.3 eV, and an optical one of 0.75 eV. A zero can also be false where the real crystal has a lower symmetry."}, "values": {"band_gap_eV": 0.0, "band_gap_with_spin_orbit_eV": 0.0}, "structure": {"cell": {"a": 7.895, "b": 17.044, "c": 7.606}, "sites": [["Cs", "8j", 0.2595, 0.3274, 0], ["K", "4a", 0, 0, 0.25], ["Sn", "4b", 0.5, 0, 0.25], ["Sb", "8j", 0.2026, 0.5998, 0]], "relaxed_in": "r²SCAN+rVV10", "starting_structure": "a calculated one from the Alexandria database"}, "ground_state": {"method": "r²SCAN+rVV10", "program": "dft", "energy_above_hull_meV_per_atom": 50, "band_gap_eV": 0.0, "band_gap_with_spin_orbit_eV": 0.0, "magnetic_order": "none"}, "notes_on_the_results": {"notes": ["When HSE06 is made self-consistent with spin–orbit coupling, there is still no gap."]}, "run_times": {"this_property": ["HSE06 single point with band energies (12 atoms, 32 k-points, bands at 5 k-points): 15 s on 32 vCPUs (AMD EPYC).", "r²SCAN+SOC single point with band energies (12 atoms, 72 k-points, with a search for the band edges over many further k-points): 25 s on 16 vCPUs (Intel Xeon).", "HSE06+SOC single point with band energies (12 atoms, 32 k-points, bands at 3 k-points): 91 s on 32 vCPUs (AMD EPYC).", "r²SCAN single point (12 atoms, 3×3×3 k-mesh): 5 s on 4 vCPUs (AMD EPYC).", "r²SCAN single point (12 atoms, 200 k-points): 13 s on 16 vCPUs (Intel Xeon).", "r²SCAN single point with band energies (12 atoms, 96 k-points, bands at 95 k-points): 31 s on 16 vCPUs (Intel Xeon).", "Together these used 75 vCPU-minutes."]}}